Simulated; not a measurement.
{"formula": "Tl2IrBr2Cl4", "space_group": "C2/m", "property": "Bader charges", "method": {"name": "r²SCAN+rVV10, with Bader's analysis of the density", "program": "our DFT code", "known_error": "In our tests on over 100 crystals, our DFT code's and VASP's mean charges of an element differed by 0.01 e in the median, and by about 0.3 e at most, in perchlorates, where our DFT code's match a calculation with all the electrons."}, "notes": ["A Bader charge is not an oxidation state: in a salt it's usually smaller, and in an alloy it also counts how the atoms share the space.", "Our own script averages the atoms' charges, and gives any maximum of the density on a bond between two like atoms of a non-metal or metalloid to those atoms.", "Electrons between the atoms, as in an electride, count as an atom's unless the density has a maximum there.", "The values leave out spin–orbit coupling.", "The remaining notes are on the crystal's structure and ground state.", "Without a U, r²SCAN+rVV10 can turn an insulating oxide or halide with moments into a metal.", "r²SCAN+rVV10 can give a metal moments that are too large, or that the real one lacks, and can choose the wrong order."], "caution": "The crystal's structure or ground state is in some doubt; see the notes after the results.", "structure": {"cell": {"a": 12.088, "b": 6.88, "c": 6.902, "beta": 125.02}, "sites": [["Tl", "4i", 0.2486, 0, 0.7612], ["Ir", "2a", 0, 0, 0], ["Br", "4i", 0.2481, 0, 0.2712], ["Cl", "8j", 0.0105, 0.2384, 0.7728]], "relaxed_in": "r²SCAN+rVV10", "starting_structure": "a calculated one from the Alexandria database"}, "values": {"mean_charges_e": {"Tl": 0.78, "Ir": 1.08, "Br": -0.35, "Cl": -0.48}, "mean_basin_volumes_Å3": {"Tl": 28.9, "Ir": 14.3, "Br": 29.5, "Cl": 26.0}}, "ground_state": {"method": "r²SCAN+rVV10", "program": "our DFT code", "energy_above_hull_meV_per_atom": 4, "magnetic_order": "ferromagnetic"}, "repeats": [{"of": "Bader's analysis", "report": ["The program critic2 divided VASP's r²SCAN+rVV10 density of our DFT code's structure among the atoms by Bader's method.", "Bader charges, in e, as each element's mean: Tl +0.78, Ir +1.06, Br −0.35 and Cl −0.48."]}], "notes_on_the_results": {"notes": ["The remaining notes are on the crystal's structure and ground state.", "The moments vanish in a run with spin–orbit coupling, so the magnetic order that is given may exist only without it."]}, "run_times": {"this_property": ["Our DFT code, r²SCAN+rVV10 single point with Bader charges (9 atoms, 384 k-points, spin-polarised): 1.9 min on 16 vCPUs (Intel Xeon)."]}}